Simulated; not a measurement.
{"formula": "LaSb", "space_group": "Fm-3m", "property": "surface energy and work function", "of": {"face": "(1 1 1)", "termination": "half a plane of La, with Sb at 1.89 Å beneath it as cut"}, "method": {"name": "r²SCAN+rVV10 on a slab", "program": "dft", "known_error": "In our r²SCAN tests, work functions were 0.2 eV too low on average and up to 0.7 (37 faces of 16 crystals), and five elements' mean surface energies within 21% of measurement; compounds' are untested."}, "notes": ["The surface stress is rough: in our test on one face of a metal, it went from 0.8 to 1.9 N/m with the mesh and the thickness.", "The cut leaves half of one plane on each side, and a face that ends in a whole plane can have very different values.", "The cut breaks 16.2 La–Sb (3.27 Å) bonds per nm², for the two new faces together.", "The slab is bare and stoichiometric. A learned potential (PET-OMat) chose its cut and starting positions, from which r²SCAN+rVV10 relaxed it. A reconstruction may have been missed, and no other thickness was tried.", "The values leave out spin–orbit coupling."], "structure": {"cell": {"a": 6.532}, "sites": [["La", "4a", 0, 0, 0], ["Sb", "4b", 0.5, 0.5, 0.5]], "relaxed_in": "r²SCAN+rVV10", "starting_structure": "a measured one from the Crystallography Open Database", "slab": {"atoms": 16, "thickness_A": 15.1, "surface_cell": {"a": 4.62, "b": 8.0, "gamma": 90.0}}}, "values": {"surface_energy_J_per_m2": 1.43, "work_function_eV": 1.96, "tensile_surface_stress_averaged_over_directions_N_per_m": -0.4, "outer_atoms_move_out_from_slab_middle_A": {"La": -0.41}}, "ground_state": {"method": "r²SCAN+rVV10", "program": "dft", "energy_above_hull_meV_per_atom": 0, "magnetic_order": "none"}, "notes_on_the_results": {"notes": ["The slab has a gap of 0.14 eV, at whose middle the Fermi level is taken.", "Another cut of this face gives 1.45 J/m².", "The remaining notes are on the crystal's structure and ground state.", "Spin–orbit coupling takes the ground state's density of states at the Fermi level from 0.07 to 0.10 per eV per atom."]}, "run_times": {"this_property": ["The learned potential PET-OMat, first guess at the structure, which DFT may not use (2 atoms): 10 s on 4 vCPUs (AMD EPYC).", "The learned potential PET-OMat, screening and relaxations of candidate slabs, 3 runs (at most 112 atoms): from 17 s (1 face) to 32 s (8 faces) on 16 vCPUs, summing to 69 s.", "r²SCAN+rVV10 relaxation in a fixed cell, 5 runs (cell with vacuum): from 12 s (10 atoms, 64 k-points, 4 steps) to 40 s (28 atoms, 24 k-points, 4 steps) on 16 vCPUs (AMD EPYC), summing to 2.0 min.", "r²SCAN+rVV10 single point, 5 runs: from 23 s (2 atoms, 2,880 k-points) to 57 s (4 atoms, 1,566 k-points) on 4 vCPUs (AMD EPYC), summing to 3.4 min.", "r²SCAN+rVV10 single point, 4 runs (cell with vacuum): from 24 s (16 atoms, 84 k-points) to 51 s (28 atoms, 54 k-points) on 16 vCPUs (AMD EPYC), summing to 2.1 min.", "r²SCAN+rVV10 single point with band energies, 2 runs (cell with vacuum): 41 s (16 atoms, 84 k-points, bands at 22 k-points) and 71 s (28 atoms, 54 k-points, bands at 14 k-points) on 16 vCPUs (AMD EPYC).", "Together these used 2.1 vCPU-hours.", "These runs were for 5 cuts of its faces together."]}}